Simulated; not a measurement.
{"formula": "La3Y2In3", "space_group": "Immm", "property": "plasma frequency and Fermi velocity", "method": {"name": "r²SCAN", "program": "The DFT code and BoltzTraP2 26.3.1", "known_error": "In our tests on 28 metals, its plasma frequencies missed the measured ones by 13% in the median and were mostly too high, most of all in the magnets Fe and FeSn, at 1.7 and 2.6 times the measured."}, "notes": ["BoltzTraP2 interpolated the bands from 398 irreducible k-points. The sums over the Fermi surface are at 300 K, without spin–orbit coupling. The plasma frequency is Drude's, unscreened. All electrons are taken to have one mean free path λ, which isn't calculated. Correlations that make electrons heavier are left out."], "values": {"plasma_frequency_eV": 2.55, "rms_fermi_velocity_1e5_m_per_s": 2.54, "resistivity_times_mean_free_path_1e-16_ohm_m2": 21.6, "lowest_plasma_frequency_eV": 1.58, "highest_plasma_frequency_eV": 2.98, "resistivity_times_mean_free_path_along_best_axis_1e-16_ohm_m2": 16.6, "resistivity_times_mean_free_path_along_worst_axis_1e-16_ohm_m2": 45.3}, "structure": {"cell": {"a": 3.932, "b": 5.597, "c": 23.033}, "sites": [["La", "2a", 0, 0, 0], ["La", "4j", 0.5, 0, 0.3791], ["Y", "4i", 0, 0, 0.2343], ["In", "2c", 0.5, 0.5, 0], ["In", "4j", 0.5, 0, 0.1262]], "relaxed_in": "r²SCAN", "starting_structure": "a calculated one from the Alexandria database"}, "ground_state": {"method": "r²SCAN", "program": "dft", "energy_above_hull_meV_per_atom": 85, "magnetic_order": "none"}, "notes_on_the_results": {"notes": ["The plasma frequency is 2.98 eV along b, 2.86 along a and 1.58 along c, with a root mean square of 2.55. On their own k-mesh, these sums have 1.22 states per eV and atom at the Fermi level.", "The resistivity times λ is 16.6 × 10⁻¹⁶ Ω m² along b, 17.6 along a and 45.3 along c, with a harmonic mean of 21.6."]}, "run_times": {"this_property": ["r²SCAN single point with band energies, 5 runs (8 atoms, 240 k-points): from 9 s (bands at 65 k-points) to 21 s (bands at 320 k-points) on 16 vCPUs (AMD EPYC), summing to 79 s.", "BoltzTraP2, band interpolation and Boltzmann transport, 3 runs (8 atoms, 8 bands): from 3 s (142 irreducible k-points) to 5 s (398 irreducible k-points) on 4 vCPUs (AMD EPYC), summing to 12 s.", "Together these used 22 vCPU-minutes."]}}